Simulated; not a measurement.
{"formula": "Ca2PdAuAl4", "space_group": "Amm2", "property": "optical response and colour of a metal", "method": {"name": "r²SCAN", "program": "dft", "known_error": "In our tests on 21 metals, its reflectance near 633 nm missed the measured one by 4 percentage points in the median, but by 19 to 28 in copper, TiN and AuAl₂, and in an earlier test by 38 in VN."}, "notes": ["The spectrum is that of independent particles, without local fields or spin–orbit coupling. The free electrons' damping isn't calculated, but taken as 0.1 eV. The transitions between bands are smeared by 0.1 eV, and their lifetimes, which would smooth peaks and dips, are left out.", "A reflectance is a flat surface's at normal incidence, and the colour is that of its mirror reflection in daylight. They and ε are means over polarisations. The film is free-standing and has that mean ε, and the sunlight is AM1.5G. The sphere is far smaller than the wavelength, and a value for a range is a mean over photon energy. The dip is the lowest clear local minimum from 390 to 750 nm, and its place is only rough.", "The lowest plasmon is taken as the first energy at which ε₁ rises through zero with an ε₂ under 2, or under 5 if that zero is sharp. The strongest peak of energy loss can lie far higher. Over 8 eV ε₁ often grazes zero, so the plasmon can be many eV wide, and another zero could have counted. Its energy hasn't been tested against measurement."], "values": {"unscreened_plasma_energy_of_free_electrons_eV": 4.63, "least_unscreened_plasma_energy_over_polarisations_eV": 4.11, "polarisation_of_plasmon_and_onset": "along b", "lowest_plasmon_eV": 13.4, "interband_onset_eV": null, "reflectance_percent": {"450 nm": 54, "550 nm": 48, "633 nm": 50, "650 nm": 50}, "permittivity_at_633_nm": {"ε1": -0.43, "ε2": 15}, "dip_in_reflectance": {"wavelength_nm": 530, "reflectance_percent": 48}, "interband_ε2": {"0.5 eV": 60, "0.75 eV": 35, "1 eV": 27, "1.25 eV": 16, "1.5 eV": 13, "2 eV": 15, "3 eV": 14, "5 eV": 4.4}, "plasmonic_quality_−ε1/ε2_at_633_nm": 0.03, "colour_CIELAB": {"L*": 75, "a*": 3, "b*": -4, "C*": 5}, "sunlight_absorbed_by_an_opaque_piece_percent": 41, "daylight_through_a_10_nm_film_percent": 29, "width_of_hyperbolic_range_eV": 0.0, "absorption_of_a_small_sphere_in_water_um2_per_um3": {"400 to 700 nm": 17, "700 to 1350 nm": 7.2}, "mean_interband_ε2_from_800_to_2500_nm": 27}, "structure": {"cell": {"a": 7.216, "b": 4.262, "c": 10.458}, "sites": [["Ca", "2a", 0, 0, 0], ["Ca", "2b", 0.5, 0, 0.1233], ["Pd", "2a", 0, 0, 0.2766], ["Au", "2b", 0.5, 0, 0.8429], ["Al", "4c", 0.1896, 0, 0.7152], ["Al", "4c", 0.3021, 0, 0.4048]], "relaxed_in": "r²SCAN", "starting_structure": "a calculated one from the Open Quantum Materials Database"}, "ground_state": {"method": "r²SCAN", "program": "dft", "energy_above_hull_meV_per_atom": 23, "magnetic_order": "none"}, "notes_on_the_results": {"notes": ["The free electrons' plasma energy is 4.63 eV (4.5 along a, 5.2 along b and 4.1 along c). The plasmon is given for light polarised along b, where the crystal conducts best. That polarisation's ε₁ first rises through zero at 1.87 eV, but with an ε₂ of 11 that is too damped to count as a plasmon. The lowest zero that is sharp, or has little loss, is the plasmon at 13.40 eV.", "For light polarised along b, the ε₂ of the transitions between bands is already over 1 at 0.3 eV, the lowest energy that is looked at, so no onset is given. A clear window, in which it stays under 1 just above the plasmon, is looked for only where the plasmon lies under 5 eV.", "At 633 nm, by axis, ε is −5.0 + 15i along a, 1.4 + 12i along b and 2.4 + 18i along c. Depending on the polarisation, it reflects 57% along a, 43% along b and 50% along c, a contrast of 14 points.", "The absorption of a small sphere of it in water has no strong, clear peak between 0.5 and 5 eV, but rises to 112 μm² per μm³ by 5 eV. The sphere's plasmon needs ε₁ near −3.5 and a small ε₂.", "From 1.34 eV to 2.33 eV, ε₁ is negative for one polarisation and positive for another, and that is the widest of several such stretches. But to count as hyperbolic it has to be larger in size than ε₂ in both, and no such range is 0.05 eV wide. Within that stretch it comes nearest at 1.56 eV, where ε is −4.0 + 15i along a, −7.8 + 12i along b and 7.0 + 18i along c."]}, "run_times": {"this_property": ["r²SCAN single point with independent-particle optics (8 atoms, 360 k-points, 98 bands, k·p interpolation between the k-points): 1.8 min on 4 vCPUs (AMD EPYC)."]}}